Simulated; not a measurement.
{"formula": "V5Mo4Zn", "space_group": "P4/mmm", "property": "relaxed structure and formation energy", "method": {"name": "r²SCAN", "program": "dft", "known_error": "On magnetic metals in our tests, it missed measured formation enthalpies by 0.08 eV per atom and volumes by 2% on average. Its competing phases and elements may have used any of our builds. Put on one zero, their energies agreed within 0.13 meV per atom in nine of ten, but about one magnetic run in fifty ended in another state."}, "notes": ["A learned potential took the relaxation's first steps, and DFT finished it. No distortion of lower symmetry was looked for, except any that an order of spins or orbitals brings, so the crystal may be unstable against one.", "The hull is built from a list of measured and predicted phases of these elements, in the same method. Most of those were relaxed by a learned potential and then loosely by DFT, which in a few left the potential's cell as it was.", "In our tests the cohesive energies of 22 transition metals missed by 0.4 eV per atom on average, and a compound carries its elements' errors in proportion.", "The states at the Fermi level are averaged over about 0.1 eV.", "A label such as V1 counts that element's sites, in the structure's order.", "The formation energy is relative to bcc V, bcc Mo and hcp Zn.", "Our list of phases has no other structure of this formula, so none was compared."], "caution": "Some of these results are doubtful; see the notes after them.", "structure": {"cell": {"a": 3.081, "c": 14.977}, "sites": [["V", "1a", 0, 0, 0], ["V", "2g", 0, 0, 0.203], ["V", "2g", 0, 0, 0.4], ["Mo", "2h", 0.5, 0.5, 0.1014], ["Mo", "2h", 0.5, 0.5, 0.3055], ["Zn", "1d", 0.5, 0.5, 0.5]], "relaxed_in": "r²SCAN", "before_relaxation": {"source": "a calculated one from the Alexandria database", "space_group": "P4/mmm", "cell": {"a": 3.098, "c": 15.022}, "sites": [["V", "1a", 0, 0, 0], ["V", "2g", 0, 0, 0.2038], ["V", "2g", 0, 0, 0.401], ["Mo", "2h", 0.5, 0.5, 0.1015], ["Mo", "2h", 0.5, 0.5, 0.3062], ["Zn", "1d", 0.5, 0.5, 0.5]]}}, "values": {"formation_energy_eV_per_atom": -0.092, "energy_above_hull_meV_per_atom": 34, "cohesive_energy_eV_per_atom": 4.83, "band_gap_eV": 0.0, "states_at_fermi_level_per_eV_per_atom": 0.68, "unenhanced_sommerfeld_coefficient_mJ_per_K2_per_mol_of_atoms": 1.59, "density_g_per_cm3": 8.22, "volume_Å3_per_atom": 14.22, "magnetic_order": "antiferromagnetic", "kind_of_order_is_decided_in_this_method": true, "net_moment_μB_per_formula_unit": 0.0, "dimensions_of_bonding": 3, "is_polar": false, "nearest_neighbours_Å": {"V–Mo": 2.6, "V–Zn": 2.64}, "neighbours": {"V1": "8 Mo at 2.66 Å and 6 V (2 at 3.04 and 4 at 3.08 Å)", "V2": "8 Mo at 2.66 Å and 6 V (1 at 2.95, 1 at 3.04 and 4 at 3.08 Å)", "V3": "4 Mo at 2.60 Å, 4 Zn at 2.64 Å and 6 V (1 at 2.95, 1 at 2.99 and 4 at 3.08 Å)", "Mo1": "8 V at 2.66 Å and 6 Mo (1 at 3.04, 1 at 3.06 and 4 at 3.08 Å)", "Mo2": "8 V (4 at 2.60 and 4 at 2.66 Å), 1 Zn at 2.91 Å and 5 Mo (1 at 3.06 and 4 at 3.08 Å)", "Zn": "8 V at 2.64 Å, 2 Mo at 2.91 Å and 4 Zn at 3.08 Å"}, "lowest_mixture_of_other_formulas": [{"formula": "VMo", "space_group": "Pm-3m", "share_of_atoms": 0.6, "formation_energy_eV_per_atom": -0.13, "structure_is_from": "OQMD"}, {"formula": "V3Mo2", "space_group": "R-3m", "share_of_atoms": 0.25, "formation_energy_eV_per_atom": -0.121, "structure_is_by_analogy": true}, {"formula": "VZn2", "space_group": "I4/mmm", "share_of_atoms": 0.15, "formation_energy_eV_per_atom": -0.12, "structure_is_from": "Alexandria"}], "energy_above_that_mixture_meV_per_atom": 34}, "notes_on_the_results": {"notes": ["DFT often gives a metal weak moments that the real one lacks, so this one's may not be real."]}, "run_times": {"relaxation_and_ground_state": ["The learned potential PET-OMat, first guess at the structure, which DFT may not use (10 atoms): 9 s on 4 vCPUs (AMD EPYC).", "r²SCAN single point, 9 runs (10 atoms): from 9 s (676 k-points) to 30 s (256 k-points, spin-polarised, light settings) on 4 vCPUs (AMD EPYC), summing to 2.7 min.", "r²SCAN single point, 6 runs (spin-polarised): from 14 s to 21 s (both of those: 20 atoms, 128 k-points, light settings) on 16 vCPUs (AMD EPYC), summing to 1.9 min.", "r²SCAN relaxation, 3 runs (10 atoms, 288 k-points): from 10 s (5 steps) to 23 s (spin-polarised, 5 steps) on 16 vCPUs (AMD EPYC), summing to 45 s.", "r²SCAN single point with band energies (10 atoms, 676 k-points, bands at 162 k-points, spin-polarised): 33 s on 16 vCPUs (AMD EPYC).", "Together these used 62 vCPU-minutes."]}}